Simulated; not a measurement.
{"formula": "Ba3(BH4)3(BO3)", "space_group": "Cmc2_1", "property": "spin–orbit splittings at the band edges", "method": {"name": "r²SCAN with spin–orbit coupling", "program": "dft", "known_error": "In our tests on 11 semiconductors with no atom heavier than tellurium, r²SCAN's split-off energies were typically 5% under the measured ones (in Carrier and Wei, arXiv:cond-mat/0403409), while its gaps are usually too narrow, and its spin splittings have had only one test against measurement (Sakano et al., arXiv:1205.3005)."}, "notes": ["The bands, and so the gap, were made self-consistent with spin–orbit coupling, with no atom moved.", "The remaining notes are on the crystal's structure and ground state.", "The gap in r²SCAN is typically 20 to 30% too narrow, by our tests."], "structure": {"cell": {"a": 9.905, "b": 8.878, "c": 13.152}, "sites": [["Ba", "4a", 0, 0.0641, 0], ["Ba", "8b", 0.2343, 0.2233, 0.2665], ["H", "4a", 0, 0.3753, 0.7965], ["H", "4a", 0, 0.4054, 0.3247], ["H", "8b", 0.0991, 0.4861, 0.2022], ["H", "8b", 0.1272, 0.2257, 0.462], ["H", "8b", 0.1745, 0.3236, 0.9746], ["H", "8b", 0.1994, 0.1253, 0.5865], ["H", "8b", 0.239, 0.3424, 0.5572], ["B", "4a", 0, 0.003, 0.2741], ["B", "4a", 0, 0.5005, 0.7568], ["B", "8b", 0.2236, 0.2177, 0.5197], ["O", "4a", 0, 0.109, 0.1969], ["O", "8b", 0.1207, 0.0426, 0.817]], "relaxed_in": "r²SCAN", "starting_structure": "a guess, made by putting other elements into another crystal's structure, and relaxing or resizing it with learned potentials"}, "values": {"r²SCAN_gap_without_the_coupling_eV": 4.32, "r²SCAN_gap_with_the_coupling_eV": 4.32, "valence_top_at": "Γ", "conduction_bottom_at": "Γ", "valence_spin_splitting_meV": 0, "valence_spin_splitting_coefficient_α_eV_Å": "under 0.05", "conduction_spin_splitting_meV": 0, "conduction_spin_splitting_coefficient_α_eV_Å": "under 0.05"}, "ground_state": {"method": "r²SCAN", "program": "dft", "energy_above_hull_meV_per_atom": 0, "magnetic_order": "none"}, "notes_on_the_results": {"notes": ["Without the coupling, neither edge is a threefold level that lies clear of the other bands, so no split-off energy is given.", "Spins at the valence edge: the band's two branches lie within 1 meV of each other. Near Γ they have no splitting that is linear in k, or one with a coefficient under 0.05 eV Å. The fit gives about 0.010, which is too small to be resolved here.", "Spins at the conduction edge: the band's two branches lie within 1 meV of each other. Near Γ they have no splitting that is linear in k, or one with a coefficient under 0.05 eV Å. The fit gives about 0.007, which is too small to be resolved here."]}, "run_times": {"this_property": ["r²SCAN+SOC single point with band energies (44 atoms, 16 k-points, with a search for the band edges over many further k-points): 2.5 min on 16 vCPUs (Intel Xeon)."]}}